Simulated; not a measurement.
{"formula": "HgBeS2", "space_group": "I-42d", "property": "point defect", "of": {"defect": "Hg on S's site"}, "method": {"name": "r²SCAN supercell at one k-point, searched from several starting structures in PBEsol, corrected for its size, and set against HSE06's band edges", "program": "VASP 6.6.1, with our DFT code for the band edges and the permittivity, and pydefect 0.10.1 for the correction"}, "notes": ["Charges from +2 to −4 were calculated, in a supercell of 48 atoms whose images lie 10.1 Å apart. There, at one mean-value k-point, away from Γ, VASP relaxed 23 defect structures with PBEsol, and then, with r²SCAN, the best at each charge that the defect held. A relaxation stops, often at its first step in the second functional, once it is predicted to gain under 4 meV more in the first or 8 meV in the second, and that gain is counted. One that runs out of steps may have up to 50 meV left. The size correction (after Kumagai and Oba) uses a static permittivity of 12.8 to 19.1 by axis.", "The remaining notes are on the crystal's structure and ground state.", "The gap in r²SCAN is typically 20 to 30% too narrow, by our tests."], "caution": "Some of these results are doubtful; see the notes after them.", "structure": {"cell": {"a": 5.481, "c": 10.228}, "sites": [["Hg", "4a", 0, 0, 0], ["Be", "4b", 0, 0, 0.5], ["S", "8d", 0.3182, 0.25, 0.125]], "relaxed_in": "r²SCAN", "starting_structure": "a calculated one from the Alexandria database"}, "values": {"host_band_gap_eV": 2.5, "stable_charges": null, "transition_levels": [{"charges": "+2/+1", "above_valence_band_eV": null, "below_conduction_band_eV": null}, {"charges": "+1/0", "above_valence_band_eV": null, "below_conduction_band_eV": null}, {"charges": "0/-1", "above_valence_band_eV": 2.4, "below_conduction_band_eV": 0.1}], "formation_energy_with_fermi_level_at_valence_band_top_eV": {"+2": -0.86, "+1": null, "0": 3.21, "-1": 5.6, "-2": 8.26}, "formation_energy_with_fermi_level_in_mid_gap_eV": null, "growth_for_these_energies": {"favours_the_defect": "most", "chemical_potentials_from_elements_at_0_K_eV": {"Hg": 0.0, "S": -0.48}, "in_equilibrium_with": ["the phases into which the crystal would decompose, in its place", "elemental Hg", "solid HgS from the Materials Project"]}, "opposite_growth": {"chemical_potentials_from_elements_at_0_K_eV": {"Hg": -0.48, "S": 0.0}, "in_equilibrium_with": ["the phases into which the crystal would decompose, in its place", "elemental S", "solid HgS from the Materials Project"], "adds_to_formation_energy_eV": 0.96}, "unpaired_electrons": {"+2": 0, "+1": 1, "0": null, "-1": 1}}, "ground_state": {"method": "r²SCAN", "program": "our DFT code", "energy_above_hull_meV_per_atom": 45, "magnetic_order": "none"}, "notes_on_the_results": {"notes": ["Aligned by the mean electrostatic potential, HSE06's valence-band top lies 0.40 eV below r²SCAN's, and its conduction-band bottom 0.18 eV above r²SCAN's, whose gap is 1.91 eV with the supercell's settings. These values leave out spin–orbit coupling, which hardly changes the ground state's gap. Unless it is said below, a deep level stays put while those edges move, so its depth changes by that edge's shift.", "The charges' crossing (+2/0) lies 2.03 eV above the valence-band top.", "At a charge of −1, with one unpaired electron and 45% of the atoms' spin on two Hg, it has 2 Be at 2.35 to 2.53 Å and 2 Hg at 2.77 to 2.82 Å, where S had 2 Be at 2.12 Å and 2 Hg at 2.56 Å, and lies 0.7 Å off the site. At a charge of 0, it has 2 Be at 2.44 to 2.57 Å and 2 Hg at 2.69 to 2.94 Å, where S had 2 Be at 2.12 Å and 2 Hg at 2.56 Å, and lies 0.4 Å off the site. At a charge of +2, it has 2 Be at 2.66 Å and 2 Hg at 2.96 Å, where S had 2 Be at 2.12 Å and 2 Hg at 2.56 Å. At a charge of +1 the defect has the localised electron. It is shared by two Hg, which close from 2.97 to 2.77 Å and hold 33% and 16% of its orbital.", "At a charge of −2 it or the atoms near it can rearrange, but the best such structure that was found misses being stable by 0.16 eV where it comes nearest: it has 2 Be at 2.27 to 2.71 Å and 2 Hg at 2.66 to 2.78 Å, where S had 2 Be at 2.12 Å and 2 Hg at 2.56 Å, and lies 0.8 Å off the site.", "These energies put the crystal 45 meV per atom above its competing phases of other formulas, so it is taken as level with them, which narrows the chemical potentials' range or fixes them.", "The following capture's numbers are only for information, and aren't settled, since the energy of one of its two charges isn't. At a charge of +1 the defect can capture a hole from the valence-band top, which frees 1.76 eV. The atoms then move, by 8.1 amu^½ Å in mass-weighted distance, and give 0.53 eV to phonons, so the emission peaks at 1.22 eV. Of that relaxation, 0.15 eV is the correction for the cell's size, mostly for the ions' polarisation beyond it. The motion and its forces are only those within the cell. By the forces that set off that motion, the phonons' mean energy is 28 meV, and so the Huang–Rhys factor is 19. That makes the band 0.29 eV wide at half its height in the cold, and 0.41 eV at 300 K. The two states' parabolas cross 0.70 eV up, which is the classical barrier to capture without light. Any error in HSE06's gap passes into these energies.", "The spin isn't settled, since with two unpaired electrons the charge of 0 lies only about 0.15 eV higher than with none.", "At a charge of +1 the electron is loosely trapped. In our tests such ones came out up to 1.1 eV deeper than in HSE06, so that charge's energy and levels aren't settled. That charge may be the lowest in mid-gap, so the energy there isn't settled.", "These numbers aren't settled, and are only for information. The charges that came out stable are +2, +1, 0 and −1. With the Fermi level at the valence-band top, the formation energy came out at 0.89 eV at a charge of +1. A localised carrier's energy is from an orbital of the distorted cell without it, and moves with its band edge from r²SCAN to HSE06. Counted from the valence-band top, the runs put the level (+2/+1) at 1.75 eV and the level (+1/0) at 2.31 eV. In mid-gap the formation energy came out at 1.63 eV.", "With the Fermi level at the valence-band top, the formation energy is 14.26 eV at a charge of −4. By these runs that charge is never stable, and in a larger cell the defect may not keep it.", "With the Fermi level less than 0.43 eV above the valence-band top its energy is below zero, so it would form until it had pushed the Fermi level back.", "The level (0/−1) lies inside r²SCAN's own conduction band, and would leave the gap if it moved with that edge to HSE06's. The level (0/−1) lies so near the conduction-band bottom that the charge −1 may not be stable. Each charge's spin was chosen at a k-point that splits degenerate levels, and in PBEsol unless another came close there, so a higher one may be the true one. Only the nearest neighbours are listed, so longer bonds may be left out. HSE06 often makes so wide a gap too narrow, by a few tenths of an eV or, in the widest, by over 2 eV, so levels may lie further from one edge or both than is given, and one just inside the true gap may be missed. The edges' error also passes into the formation energies of charged states, and of those with a shallow or localised carrier."], "on_the_method": {"known_error": "This sort of defect wasn't checked systematically, but donors' levels deeper than 0.1 eV were 0.4 eV from measured ones on average, and anion vacancies' 0.6 eV; formation energies were 0.5 eV off for Schottky and Frenkel pairs, nearly all in halides, and a like calculation of neutral oxygen vacancies was 0.8 eV off."}}, "run_times": {"this_property": ["Our DFT code, r²SCAN single point (8 atoms, 75 k-points): 5 s on 4 vCPUs (Intel Xeon).", "Our DFT code, HSE06 single point with band energies (8 atoms, 75 k-points, bands at 1 k-point): 31 s on 16 vCPUs (Intel Xeon).", "Our DFT code, r²SCAN single point with band energies (8 atoms, 147 k-points, bands at 4 k-points): 4 s on 4 vCPUs (AMD EPYC 9R45).", "Our DFT code, r²SCAN DFPT Γ-point phonons, permittivity and Born charges with their ground state (8 atoms, 5×5×5 k-mesh, further k-points of its own for the field's response): 23 s on 16 vCPUs (AMD EPYC).", "Our DFT code, r²SCAN DFPT Γ-point phonons with their ground state (8 atoms, 432 k-points): 28 s on 16 vCPUs (AMD EPYC).", "pydefect, finite-size charge corrections, 32 runs: 1 to 4 s each on 4 vCPUs, summing to 70 s.", "Its runs, timed or not, include those on the perfect crystal, and any on an element, but not those behind its hull of competing phases."]}}